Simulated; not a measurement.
{"material": "bilayer LiOH", "family": "bilayers of layered halides, oxides and other crystals", "design": {"layer": "LiOH"}, "joint": "bilayer LiOH", "method": "Two layers in vacuum, at 0 K, with their atoms and lattice relaxed in r²SCAN+rVV10 (PAW, 500 eV, and 700 eV for the lattice). They are also pressed up to 1.2 Å closer and relaxed again, and the lower minimum is kept. Stiffnesses are those between the layers' centres of mass, with each plane of atoms free to move as a whole, and that for shear is the mean of two directions. The parted layers keep the joint's lattice. Where a crystal has two unlike gaps that alternate, only one is calculated. Band gaps are found on a k-mesh, where any spin–orbit shift is r²SCAN's, and any shift to HSE06 is interpolated from a mesh that may be coarser. Energies and forces have no spin–orbit coupling or dipole correction. No other stacking, magnetic order or charge-density wave is sought.", "check_against_measurements": {"summary": "The gap was compared with those of 43 bulk crystals (Crystallography Open Database), 36 of them with halogens outermost. On the 40 that gave a value it was 0.02 Å too wide on average, and 0.11 Å off in a change between two of them, against 1.0 Å for predicting none. Only three had gaps under 2 Å, which came out about 0.16 Å too narrow, and without them the error is 0.09 Å against 0.46. All but one had at most 8 atoms in a layer's cell, as only half of the list does. The comparison leaves out hydroxides, which are unchecked, and five layers with pnictogens outermost that had been compared earlier, one of which was 1.1 Å wider than its bulk crystal. The stiffnesses were compared with 13 crystals' each, nearly all from a bulk crystal's elastic constants or vibrations, which needn't be a bilayer's. A change in the shear stiffness was off by a factor of 2.3, against 2.7 for predicting none, and one in the normal stiffness by a factor of 2.6, which is no better than predicting none. Without that same pnictogen the factors are 1.5 and 1.9. The work of separation is unchecked.", "properties": {"gap between the layers": {"bar": "met", "least_change_taken_as_resolved": "0.35 Å"}}, "failed": {"normal stiffness": "an error in a change of 0.96 in the logarithm, against a bar of 0.25 and 0.88 for predicting no change"}}, "start": "The layers began as they lie in a measured crystal, of space group 129 (the Crystallography Open Database's entry 9008958; Wyckoff, Crystal Structures, volume 1, 1963). Their gap began at 0.80 Å. Once relaxed, they were pressed 1.2 Å closer and relaxed again, which led to the same energy, within 0.002 J/m².", "spins": "The calculation has no spin polarisation.", "k_mesh": [15, 15], "values": {"normal_stiffness_GPa_per_nm": 62.7, "breathing_mode_per_cm": 73.7, "breathing_mode_share_of_rigid_motion": 1.0, "shear_stiffness_GPa_per_nm": 6.0, "shear_modes_per_cm": [22.9, 22.9], "gap_between_outermost_nuclei_angstrom": 0.581, "nearest_atoms": "H–H", "nearest_distance_angstrom": 2.55, "work_of_separation_J_per_m2": 0.303, "rigid_pull_angstrom_and_J_per_m2": [[-0.3605, 0.0579], [-0.1805, 0.0127], [-0.0005, 0.0], [0.1795, 0.0094], [0.3595, 0.0323], [0.5395, 0.062], [0.7195, 0.0939], [0.8995, 0.125], [1.0795, 0.1535]], "one_layer_as_it_lies_in_the_joint": {"method": "HSE06 without spin–orbit coupling", "band_gap_eV": 5.46}, "bilayer": {"method": "HSE06 without spin–orbit coupling", "band_gap_eV": 5.4}}, "structure_before_relaxing": {"lattice_angstrom": [[3.546, 0.0, 0.0], [0.0, 3.546, 0.0], [0.0, 0.0, 22.68]], "symbols": ["Li", "Li", "O", "O", "H", "H", "Li", "Li", "O", "O", "H", "H"], "positions_angstrom": [[0.0, 0.0, 9.173], [1.773, 1.773, 9.173], [1.773, 0.0, 10.014], [0.0, 1.773, 8.332], [1.773, 0.0, 10.938], [0.0, 1.773, 7.408], [0.0, 0.0, 13.507], [1.773, 1.773, 13.507], [1.773, 0.0, 14.348], [0.0, 1.773, 12.666], [1.773, 0.0, 15.272], [0.0, 1.773, 11.742]], "layer": [0, 0, 0, 0, 0, 0, 1, 1, 1, 1, 1, 1]}, "structure": {"lattice_angstrom": [[3.5055, 0.0, 0.0], [0.0, 3.5055, 0.0], [0.0, 0.0, 22.68]], "symbols": ["Li", "Li", "O", "O", "H", "H", "Li", "Li", "O", "O", "H", "H"], "positions_angstrom": [[0.0, 0.0, 9.242], [1.753, 1.753, 9.242], [1.753, 0.0, 10.089], [0.0, 1.753, 8.402], [1.753, 0.0, 11.05], [0.0, 1.753, 7.444], [0.0, 0.0, 13.438], [1.753, 1.753, 13.438], [1.753, 0.0, 14.279], [0.0, 1.753, 12.591], [1.753, 0.0, 15.237], [0.0, 1.753, 11.631]], "layer": [0, 0, 0, 0, 0, 0, 1, 1, 1, 1, 1, 1]}, "run_times": ["r²SCAN+rVV10 relaxation of the lattice in the DFT code, 2 runs (12 atoms): 29 to 63 s each on 16 vCPUs (AMD EPYC).", "r²SCAN+rVV10 relaxation (12 atoms): 9 s on 16 vCPUs (AMD EPYC).", "r²SCAN+rVV10 relaxation, 2 runs (6 atoms): 32 s each on 4 vCPUs (Intel Xeon).", "r²SCAN+rVV10 single points, 7 runs (12 atoms): 5 to 127 s each on 16 vCPUs (AMD EPYC, Intel Xeon).", "r²SCAN+rVV10 band edges, 4 runs (6 to 12 atoms): 3 to 17 s each on 16 vCPUs (AMD EPYC, Intel Xeon).", "HSE06 band edges, 2 runs (6 to 12 atoms): 9 to 54 s each on 16 vCPUs (AMD EPYC, Intel Xeon)."]}